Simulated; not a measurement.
{"formula": "SbPS4", "space_group": "P-1", "property": "point defect", "of": {"defect": "Co on Sb's site", "site": ["Sb", "2i", 0.4142, 0.4834, 0.8418]}, "method": {"name": "r²SCAN+rVV10 supercell at one k-point, searched from several starting structures in PBEsol, corrected for its size, and set against HSE06's band edges", "program": "VASP 6.6.1, with our DFT code for the band edges and the permittivity, and pydefect 0.10.1 for the correction", "known_error": "Twenty-nine levels of Ti to Cu, nearly all in tetrahedral semiconductors, were 0.2 eV from measured ones on average, but both in gaps of over 3.5 eV were 0.8 too high; formation energies were 0.5 eV off for Schottky and Frenkel pairs, nearly all in halides, and a like calculation of neutral oxygen vacancies was 0.8 eV off."}, "notes": ["An electron that might trap itself beside it wasn't sought. Only the nearest neighbours are listed, so longer bonds may be left out. HSE06 often makes so wide a gap too narrow, by a few tenths of an eV or, in the widest, by over 2 eV, so levels may lie further from one edge or both than is given, and one just inside the true gap may be missed. The edges' error also passes into the formation energies of charged states, and of those with a shallow or localised carrier.", "The remaining notes are on the crystal's structure and ground state.", "The gap in r²SCAN+rVV10 is typically 20 to 30% too narrow, by our tests."], "caution": "Some of these results are doubtful; see the notes after them.", "structure": {"cell": {"a": 6.322, "b": 13.014, "c": 22.477, "alpha": 89.91, "beta": 90.07, "gamma": 93.39}, "sites": [["Sb", "2i", 0.085, 0.4965, 0.3203], ["Sb", "2i", 0.1194, 0.773, 0.0878], ["Sb", "2i", 0.1436, 0.9837, 0.342], ["Sb", "2i", 0.3522, 0.9945, 0.8212], ["Sb", "2i", 0.385, 0.2706, 0.5869], ["Sb", "2i", 0.4142, 0.4834, 0.8418], ["P", "2i", 0.066, 0.4323, 0.1751], ["P", "2i", 0.114, 0.7965, 0.4467], ["P", "2i", 0.1411, 0.023, 0.1287], ["P", "2i", 0.3572, 0.9337, 0.6752], ["P", "2i", 0.3999, 0.2946, 0.9451], ["P", "2i", 0.4267, 0.5197, 0.6295], ["S", "2i", 0.0066, 0.5787, 0.1997], ["S", "2i", 0.0317, 0.76, 0.3612], ["S", "2i", 0.0502, 0.9126, 0.1895], ["S", "2i", 0.1194, 0.9032, 0.8997], ["S", "2i", 0.1548, 0.1983, 0.5022], ["S", "2i", 0.1578, 0.9253, 0.6037], ["S", "2i", 0.189, 0.1911, 0.9845], ["S", "2i", 0.2133, 0.6468, 0.8476], ["S", "2i", 0.2424, 0.6308, 0.6615], ["S", "2i", 0.1953, 0.8671, 0.7469], ["S", "2i", 0.2645, 0.4458, 0.5601], ["S", "2i", 0.2671, 0.4364, 0.943], ["S", "2i", 0.211, 0.3665, 0.2474], ["S", "2i", 0.282, 0.938, 0.4431], ["S", "2i", 0.2838, 0.9471, 0.0599], ["S", "2i", 0.2626, 0.424, 0.1036], ["S", "2i", 0.301, 0.6949, 0.4873], ["S", "2i", 0.2962, 0.4068, 0.3998], ["S", "2i", 0.3539, 0.1345, 0.1595], ["S", "2i", 0.3331, 0.7017, 0.0025], ["S", "2i", 0.3852, 0.1469, 0.348], ["S", "2i", 0.4526, 0.0795, 0.7004], ["S", "2i", 0.4726, 0.2599, 0.8594], ["S", "2i", 0.4906, 0.409, 0.6901]], "relaxed_in": "r²SCAN+rVV10", "starting_structure": "a measured one from the Crystallography Open Database"}, "values": {"host_band_gap_eV": 2.75, "stable_charges": [0, -1], "further_charges_may_be_stable": true, "transition_levels": [{"charges": "0/-1", "above_valence_band_eV": 1.18, "below_conduction_band_eV": 1.56}], "formation_energy_with_fermi_level_at_valence_band_top_eV": {"0": 0.9, "-1": 2.08, "-2": 5.04}, "formation_energy_with_fermi_level_in_mid_gap_eV": 0.71, "growth_for_these_energies": {"favours_the_defect": "most", "chemical_potentials_from_elements_at_0_K_eV": {"Co": -1.33, "Sb": -1.04}, "in_equilibrium_with": ["solid P₄S₁₀ from the Materials Project", "solid CoS₂ from the Materials Project", "solid CoPS (structure by analogy)"]}}, "ground_state": {"method": "r²SCAN+rVV10", "program": "our DFT code", "energy_above_hull_meV_per_atom": 0, "magnetic_order": "none"}, "notes_on_the_results": {"notes": ["Charges from +2 to −2 were calculated, in a supercell of 144 atoms whose images lie 12.6 Å apart. There, at one mean-value k-point, away from Γ, VASP relaxed 28 defect structures with PBEsol, and then, with r²SCAN+rVV10, the best at each charge that the defect held. A relaxation stops, often at its first step in the second functional, once it is predicted to gain under 4 meV more in the first or 8 meV in the second, and that gain is counted. One that runs out of steps may have up to 50 meV left. The size correction (after Kumagai and Oba) uses a static permittivity of 7 to 22 by axis. Of three sites it is on the one that is lowest at a charge of 0, by 0.01 and 0.02 eV in PBEsol. Its other charges were started only there, and on another site its levels may differ. Of the six sites that Sb has, only three were calculated.", "Aligned by the mean electrostatic potential, HSE06's valence-band top lies 0.31 eV below r²SCAN+rVV10's, and its conduction-band bottom 0.25 eV above r²SCAN+rVV10's, whose gap is 2.19 eV with the supercell's settings. These values leave out spin–orbit coupling, which narrows the ground state's gap by 0.04 eV. Unless it is said below, a deep level stays put while those edges move, so its depth changes by that edge's shift.", "At a charge of 0, it has 5 S at 2.20 to 2.34 Å, where Sb had 5 S at 2.52 to 2.98 Å, and lies 0.5 Å off the site. At a charge of −1, with three unpaired electrons and 89% of the atoms' spin on one Co, it has 5 S at 2.30 to 2.73 Å, where Sb had 5 S at 2.52 to 2.98 Å, and lies 0.7 Å off the site. At a charge of +1 the defect has the localised hole. 58% of its orbital is on one Co, with 26% in all on two S nearby. The Co's 5 bonds to S, of 2.20 to 2.34 Å, shorten by between 0.01 and 0.11 Å.", "The following capture's numbers are only for information, and aren't settled, since the energy of one of its two charges isn't. At a charge of +1 the defect can capture an electron from the conduction-band bottom, which frees 2.39 eV. The atoms then move, by 3.8 amu^½ Å in mass-weighted distance, and give 0.42 eV to phonons, so the emission peaks at 1.97 eV. Of that relaxation, 0.11 eV is the correction for the cell's size, mostly for the ions' polarisation beyond it. The motion and its forces are only those within the cell. By the forces that set off that motion, the phonons' mean energy is 42 meV, and so the Huang–Rhys factor is 10. That makes the band 0.31 eV wide at half its height in the cold, and 0.38 eV at 300 K. The two states' parabolas cross 2.3 eV up, which is the classical barrier to capture without light. Any error in HSE06's gap passes into these energies.", "At a charge of −2 at least one starting structure didn't settle, or rearranged the whole cell, and is left out. Where Co has a partly filled d or f shell, its levels are less sure, since r²SCAN misplaces such a shell. The spin isn't settled, since with two unpaired electrons the charge of 0 lies only about 0.02 eV higher than with none; and with one unpaired electron the charge of −1 lies only about 0.07 eV higher than with three.", "At a charge of +1 no opposite charge draws the hole, and the perfect crystal may trap one about as deeply, as it did in about half of our other such cases. So that charge's energy and levels aren't settled. Whether a charge more positive than 0 is stable isn't known, since that turns on an energy that this method can't give.", "These numbers aren't settled, and are only for information. With the Fermi level at the valence-band top, the formation energy came out at 0.55 eV at a charge of +1. A localised carrier's energy is from an orbital of the distorted cell without it, and moves with its band edge from r²SCAN to HSE06. Counted from the valence-band top, the runs put the level (+1/0) at 0.35 eV.", "With the Fermi level less than 0.67 eV below the conduction-band bottom its energy is below zero, so it would form until it had pushed the Fermi level back."]}, "run_times": {"this_property": ["Our DFT code, r²SCAN single point, 2 runs (72 atoms): 3 s (6 k-points) and 3 s (24 k-points) on one H100 GPU.", "Our DFT code, r²SCAN single point with band energies, 3 runs (72 atoms, 6 k-points): from 24 s (bands at 14 k-points) to 55 s (bands at 32 k-points) on 16 vCPUs (AMD EPYC), summing to 2.2 min.", "Our DFT code, r²SCAN single point with band energies (72 atoms, 12 k-points, bands at 4 k-points): 4 s on one H100 GPU.", "Our DFT code, HSE06 single point (72 atoms, 4 k-points): 5.5 min on 32 vCPUs (AMD EPYC).", "Our DFT code, r²SCAN DFPT Γ-point phonons, permittivity and Born charges with their ground state (72 atoms, 8 k-points, further k-points of its own for the field's response): 53 min on 16 vCPUs (Intel Xeon).", "pydefect, finite-size charge corrections, 35 runs: 2 to 6 s each on 4 vCPUs, summing to 2.1 min.", "Its runs, timed or not, include those on the perfect crystal, and any on an element, but not those behind its hull of competing phases."]}}